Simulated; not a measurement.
{"material": "NiB on 4H-SiC(0001)", "family": "contacts to silicon carbide", "design": {"semiconductor": "4H-SiC", "face": "(0001)", "contact": "NiB"}, "name": "NiB on 4H-SiC(0001)", "semiconductor": "4H-SiC", "semiconductor_face": "(0001)", "contact": "NiB", "contact_structure": "relaxed from COD 9008947", "contact_space_group": "Cmcm", "spin": "none, so any magnetic order is left out", "terminating_element": null, "segregated_element": null, "method": "Periodic cells of alternating semiconductor and contact, each with two interfaces and its own orientation of the contact, which takes the strain. The learned potential PET-MAD chose each cell's endings and arrangement. Our DFT code then relaxed all but the semiconductor's middle in r²SCAN (PAW, 480 eV). A barrier joins r²SCAN's Fermi level to the bulk's HSE06 band edges through the electrostatic potential in that middle, with spin–orbit coupling in the valence edge. It is the named face's, and the interface energy is the mean of that face's and the opposite one's. The interface energy is against the bulk semiconductor and the strained contact, whose strain energy is the learned potential's, at the chemical potentials given, which are in the middle of any range that is left free, and against the pure element for any added atoms. That with no reservoir has each cell at the potentials that favour it least, of those that the two crystals allow. A relaxation has settled once its forces are under 0.12 eV/Å and the next step promises under 0.03 eV, or once they are under 0.35 eV/Å and two steps have gained under 0.03 eV.", "check_against_measurements": {"summary": "This method failed its comparison with measurements on such contacts. Against 8 published barriers of cleanly laid or reacted contacts on bare 6H-SiC, it was 0.39 eV off (root mean square), and 0.18 eV too high on average. Seven more, on oxygen-covered 3C-SiC, were 0.71 eV too low. Over all 15, the difference between two contacts was 0.51 eV off, which is worse than the 0.41 eV of predicting none, and had the right sign in only 12 of 23 pairs that differ by 0.2 eV or more. Most compounds, and interface energies, are unchecked. The calculated gaps are 0.11 to 0.14 eV under the measured ones in Hara's thesis (Kyoto University). So these values are this method's, and aren't known to be a real contact's.", "properties": {}}, "notes": ["on this polar face the barrier is rough, as the potential's slope in the semiconductor's middle is followed in a straight line to the face", "every interface is clean and at 0 K; the search lets the outer 3 to 4 Å of each crystal mix, which for a reactive metal can take up most or all of the contact, as that may be only 11 Å thick", "the search is short and can miss the lowest arrangement, and the barriers have no image lowering or band bending", "the k-mesh is shifted to leave out the zone's centre, so states at a band's very edge aren't sampled; a negative barrier means that the Fermi level lies in the band, and its size is rough", "VASP supplied the band edges' small steps from the k-mesh to the true extrema, and the spin–orbit shift", "the search could add or remove outer atoms, so the element that meets the contact needn't be the one that usually ends this face"], "electron_barrier_eV": 1.93, "hole_barrier_eV": 1.2, "hse06_band_gap_eV": 3.14, "interface_energy_J_per_m2": 1.57, "interface_energy_with_no_reservoir_J_per_m2": 2.03, "values_are": "means over the cells", "cells_without_a_result": 0, "barrier_standard_error_eV": 0.16, "barrier_standard_error_is": "from the 0.27 eV by which such a contact's cells usually scatter", "chemical_potentials_against_the_elements_eV": {"Si": -0.36, "C": -0.36, "Ni": -0.25, "B": -0.25}, "cells": [{"contact_face": "(021)", "contact_strains_percent": [0.2, -4.7], "area_angstrom2": 65.5, "formula": "C64B49Ni60Si72", "electron_barrier_eV": 1.93, "hole_barrier_eV": 1.21, "interface_energy_J_per_m2": 1.39, "rough_electron_barrier_at_the_opposite_face_eV": 0.86, "k_mesh": [4, 4, 1], "largest_force_eV_per_angstrom": 0.114, "relaxation_settled": true, "thickest_mixed_layer_angstrom": 0.0, "contact_atoms": 109, "contact_atoms_over_3.6_angstrom_from_the_semiconductors": 73, "structure_from_the_learned_potential": {"lattice_angstrom": [[-6.152, 0.0, 0.0], [3.076, -10.655, 0.0], [3.357, -1.97, 35.602]], "species": ["Ni", "Ni", "Ni", "Ni", "Ni", "Ni", "Ni", "Ni", "Ni", "Ni", "B", "B", "B", "B", "B", "B", "B", "B", "B", "Ni", "Ni", "Ni", "Ni", "Ni", "Ni", "Ni", "Ni", "Ni", "Ni", "Si", "Si", "Si", "Si", "Si", "Si", "Si", "Si", "C", "C", "C", "C", "C", "C", "C", "C", "Si", "Si", "Si", "Si", "Si", "Si", "Si", "Si", "C", "C", "C", "C", "C", "C", "C", "C", "Si", "Si", "Si", "Si", "Si", "Si", "Si", "Si", "C", "C", "C", "C", "C", "C", "C", "C", "Si", "Si", "Si", "Si", "Si", "Si", "Si", "Si", "C", "C", "C", "C", "C", "C", "C", "C", "Si", "Si", "Si", "Si", "Si", "Si", "Si", "Si", "C", "C", "C", "C", "C", "C", "C", "C", "Si", "Si", "Si", "Si", "Si", "Si", "Si", "Si", "C", "C", "C", "C", "C", "C", "C", "C", "Si", "Si", "Si", "Si", "Si", "Si", "Si", "Si", "C", "C", "C", "C", "C", "C", "C", "C", "Si", "Si", "Si", "Si", "Si", "Si", "Si", "Si", "C", "C", "C", "C", "C", "C", "C", "C", "Si", "Si", "Si", "Si", "Si", "Si", "Si", "Si", "Ni", "Ni", "Ni", "Ni", "Ni", "Ni", "Ni", "Ni", "Ni", "Ni", "B", "B", "B", "B", "B", "B", "B", "B", "B", "B", "Ni", "Ni", "Ni", "Ni", "Ni", "Ni", "Ni", "Ni", "Ni", "Ni", "B", "B", "B", "B", "B", "B", "B", "B", "B", "B", "Ni", "Ni", "Ni", "Ni", "Ni", "Ni", "Ni", "Ni", "Ni", "Ni", "B", "B", "B", "B", "B", "B", "B", "B", "B", "B", "Ni", "Ni", "Ni", "Ni", "Ni", "Ni", "Ni", "Ni", "Ni", "Ni", "B", "B", "B", "B", "B", "B", "B", "B", "B", "B"], "cartesian_positions_angstrom": [[-1.621, -3.921, -13.804], [2.107, -8.22, -13.813], [-3.381, -1.846, -13.751], [-2.146, -10.406, -13.763], [0.17, -6.123, -13.709], [-1.517, -0.087, -13.598], [0.332, -2.252, -13.569], [-2.286, -6.43, -13.56], [-0.316, -8.654, -13.564], [-4.11, -4.39, -13.497], [-2.212, -8.498, -12.813], [-1.626, -2.09, -12.765], [0.122, -4.167, -12.742], [-0.321, -10.66, -12.725], [-4.178, -6.338, -12.692], [-1.246, -5.32, -12.244], [2.747, -9.687, -12.258], [0.798, -7.567, -12.214], [-4.633, -1.157, -12.209], [-0.357, -1.005, -11.556], [-1.069, -7.302, -11.541], [0.917, -9.596, -11.437], [-1.317, -3.492, -11.35], [-3.496, -7.838, -11.367], [0.575, -5.466, -11.243], [-4.865, -2.983, -11.229], [-1.57, -9.799, -11.184], [-2.854, -1.456, -11.169], [-3.058, -5.384, -11.152], [-3.078, -3.476, -9.884], [-4.759, -1.018, -9.872], [-1.361, -5.934, -9.789], [-0.009, -8.46, -9.754], [-3.226, -9.252, -9.7], [-1.497, -0.54, -9.675], [1.644, -6.6, -9.654], [0.05, -3.841, -9.642], [-3.066, -3.544, -7.945], [-4.646, -0.913, -7.946], [-1.503, -6.201, -7.893], [-0.036, -8.859, -7.873], [-3.092, -8.893, -7.849], [-1.572, -0.877, -7.838], [0.018, -3.564, -7.821], [1.59, -6.236, -7.819], [-3.102, -1.782, -7.272], [-1.548, -9.786, -7.269], [-0.014, -1.772, -7.246], [-4.573, -4.451, -7.239], [-1.543, -4.434, -7.241], [-3.026, -7.12, -7.233], [1.506, -9.748, -7.212], [0.016, -7.093, -7.215], [1.526, -9.759, -5.336], [0.003, -7.098, -5.338], [-1.544, -4.436, -5.356], [-1.539, -9.78, -5.368], [-3.055, -7.108, -5.348], [-4.602, -4.441, -5.355], [-0.006, -1.774, -5.36], [-3.089, -1.78, -5.372], [-3.073, -8.885, -4.719], [1.55, -6.218, -4.718], [0.002, -3.552, -4.724], [-0.01, -8.878, -4.715], [-1.532, -6.212, -4.711], [-3.076, -3.548, -4.716], [-4.619, -0.892, -4.722], [-1.548, -0.889, -4.724], [-3.076, -8.879, -2.836], [1.538, -6.215, -2.836], [0.0, -3.552, -2.836], [0.0, -8.879, -2.836], [-1.538, -6.215, -2.836], [-3.076, -3.552, -2.836], [-4.614, -0.888, -2.836], [-1.538, -0.888, -2.836], [-1.538, -7.991, -2.205], [-3.076, -5.327, -2.205], [-4.614, -2.664, -2.205], [1.538, -7.991, -2.205], [0.0, -5.327, -2.205], [-1.538, -2.664, -2.205], [-3.076, 0.0, -2.205], [0.0, 0.0, -2.205], [-1.538, -7.991, -0.312], [-3.076, -5.327, -0.312], [-4.614, -2.664, -0.312], [1.538, -7.991, -0.312], [0.0, -5.327, -0.312], [-1.538, -2.664, -0.312], [-3.076, 0.0, -0.312], [0.0, 0.0, -0.312], [-3.076, -8.879, 0.312], [1.538, -6.215, 0.312], [0.0, -3.552, 0.312], [0.0, -8.879, 0.312], [-1.538, -6.215, 0.312], [-3.076, -3.552, 0.312], [-4.614, -0.888, 0.312], [-1.538, -0.888, 0.312], [-3.076, -8.879, 2.199], [1.538, -6.215, 2.199], [0.0, -3.552, 2.199], [0.0, -8.879, 2.199], [-1.538, -6.215, 2.199], [-3.076, -3.552, 2.199], [-4.614, -0.888, 2.199], [-1.538, -0.888, 2.199], [1.538, -9.767, 2.83], [0.0, -7.103, 2.83], [-1.538, -4.44, 2.83], [-1.538, -9.767, 2.83], [-3.076, -7.103, 2.83], [-4.614, -4.44, 2.83], [0.0, -1.776, 2.83], [-3.076, -1.776, 2.83], [1.538, -9.765, 4.726], [0.0, -7.104, 4.724], [-1.537, -4.441, 4.722], [-1.537, -9.764, 4.725], [-3.076, -7.102, 4.723], [-4.613, -4.438, 4.722], [0.001, -1.773, 4.725], [-3.075, -1.774, 4.723], [-3.076, -8.876, 5.352], [1.537, -6.214, 5.349], [-0.001, -3.551, 5.347], [-0.0, -8.879, 5.357], [-1.537, -6.216, 5.353], [-3.073, -3.551, 5.349], [-4.611, -0.884, 5.351], [-1.539, -0.886, 5.353], [-0.002, -3.553, 7.23], [1.535, -6.213, 7.234], [-3.071, -3.552, 7.235], [-4.609, -0.882, 7.24], [-3.076, -8.873, 7.241], [-1.538, -6.217, 7.243], [-1.54, -0.887, 7.241], [-0.001, -8.879, 7.249], [-4.615, -2.665, 7.852], [-0.002, 0.003, 7.862], [-3.079, -5.329, 7.866], [1.534, -7.984, 7.873], [-1.532, -2.663, 7.877], [-0.001, -5.325, 7.876], [-1.538, -7.99, 7.881], [-3.07, 0.003, 7.89], [-4.617, -2.663, 9.735], [3.067, -10.645, 9.754], [-3.084, -5.328, 9.765], [-0.004, -5.325, 9.777], [-1.525, -2.667, 9.779], [1.527, -7.976, 9.775], [-1.546, -7.993, 9.801], [-3.07, -0.001, 9.813], [-4.631, -0.893, 10.381], [-3.082, -3.547, 10.387], [-3.098, -8.873, 10.406], [1.525, -6.203, 10.432], [0.01, -3.552, 10.436], [-1.55, -6.206, 10.439], [-1.524, -0.893, 10.462], [0.002, -8.862, 10.483], [0.41, -7.307, 12.502], [2.267, -9.399, 12.557], [-1.474, -5.178, 12.558], [-5.123, -0.884, 12.61], [-2.083, -7.698, 12.612], [-3.31, -3.051, 12.607], [-3.969, -5.629, 12.686], [-0.223, -9.783, 12.712], [0.337, -3.456, 12.729], [-1.477, -1.266, 12.746], [0.376, -5.37, 13.316], [-2.081, -9.608, 13.336], [-1.478, -3.218, 13.328], [-3.908, -7.506, 13.338], [-3.316, -1.089, 13.347], [-0.891, -6.56, 13.898], [0.946, -8.659, 13.936], [-2.742, -4.432, 13.94], [-0.278, -0.123, 13.97], [-4.588, -2.279, 13.968], [-2.78, -6.403, 14.792], [-0.958, -8.507, 14.799], [-4.619, -4.268, 14.798], [-0.316, -2.128, 14.81], [-2.176, 0.012, 14.818], [-0.917, -4.649, 14.964], [0.913, -6.775, 14.974], [-2.762, -2.506, 14.98], [-4.621, -0.369, 15.004], [-3.406, -8.899, 15.007], [-2.815, -4.515, 15.779], [-4.661, -2.381, 15.796], [-0.981, -6.634, 15.771], [-0.37, -0.24, 15.799], [0.844, -8.755, 15.785], [-4.078, -5.665, 16.322], [0.236, -3.538, 16.325], [-2.243, -7.787, 16.329], [-1.615, -1.4, 16.332], [-0.397, -9.916, 16.334], [-1.667, -3.404, 17.118], [-3.514, -1.271, 17.131], [0.168, -5.532, 17.12], [-2.3, -9.788, 17.139], [2.0, -7.654, 17.133], [-0.447, -8.033, 17.342], [-2.28, -5.907, 17.33], [1.403, -10.163, 17.342], [-4.113, -3.788, 17.336], [0.19, -1.648, 17.334], [-4.188, -5.789, 18.142], [0.129, -3.656, 18.138], [-2.359, -7.908, 18.143], [-1.714, -1.524, 18.142], [-0.5, -10.037, 18.148], [0.707, -6.928, 18.688], [-1.12, -4.805, 18.681], [2.543, -9.056, 18.682], [-2.95, -2.682, 18.675], [-4.81, -0.534, 18.678], [-3.016, -4.692, 19.491], [-4.856, -2.544, 19.473], [-1.207, -6.79, 19.477], [-0.56, -0.414, 19.478], [0.632, -8.92, 19.498], [-1.816, -9.29, 19.697], [-3.656, -7.189, 19.708], [-3.002, -0.798, 19.686], [0.676, -5.044, 19.687], [-1.149, -2.936, 19.689], [0.565, -7.023, 20.515], [-1.201, -4.946, 20.524], [2.434, -9.178, 20.5], [-3.049, -2.811, 20.484], [-4.911, -0.659, 20.48], [-0.713, -8.17, 21.051], [-2.487, -6.094, 21.048], [1.222, -10.338, 21.016], [-4.304, -3.95, 21.03], [0.02, -1.837, 21.033]]}, "structure_relaxed_in_r2scan": {"lattice_angstrom": [[-6.152, 0.0, 0.0], [3.076, -10.655, 0.0], [3.384, -1.998, 35.595]], "species": ["Ni", "Ni", "Ni", "Ni", "Ni", "Ni", "Ni", "Ni", "Ni", "Ni", "B", "B", "B", "B", "B", "B", "B", "B", "B", "Ni", "Ni", "Ni", "Ni", "Ni", "Ni", "Ni", "Ni", "Ni", "Ni", "Si", "Si", "Si", "Si", "Si", "Si", "Si", "Si", "C", "C", "C", "C", "C", "C", "C", "C", "Si", "Si", "Si", "Si", "Si", "Si", "Si", "Si", "C", "C", "C", "C", "C", "C", "C", "C", "Si", "Si", "Si", "Si", "Si", "Si", "Si", "Si", "C", "C", "C", "C", "C", "C", "C", "C", "Si", "Si", "Si", "Si", "Si", "Si", "Si", "Si", "C", "C", "C", "C", "C", "C", "C", "C", "Si", "Si", "Si", "Si", "Si", "Si", "Si", "Si", "C", "C", "C", "C", "C", "C", "C", "C", "Si", "Si", "Si", "Si", "Si", "Si", "Si", "Si", "C", "C", "C", "C", "C", "C", "C", "C", "Si", "Si", "Si", "Si", "Si", "Si", "Si", "Si", "C", "C", "C", "C", "C", "C", "C", "C", "Si", "Si", "Si", "Si", "Si", "Si", "Si", "Si", "C", "C", "C", "C", "C", "C", "C", "C", "Si", "Si", "Si", "Si", "Si", "Si", "Si", "Si", "Ni", "Ni", "Ni", "Ni", "Ni", "Ni", "Ni", "Ni", "Ni", "Ni", "B", "B", "B", "B", "B", "B", "B", "B", "B", "B", "Ni", "Ni", "Ni", "Ni", "Ni", "Ni", "Ni", "Ni", "Ni", "Ni", "B", "B", "B", "B", "B", "B", "B", "B", "B", "B", "Ni", "Ni", "Ni", "Ni", "Ni", "Ni", "Ni", "Ni", "Ni", "Ni", "B", "B", "B", "B", "B", "B", "B", "B", "B", "B", "Ni", "Ni", "Ni", "Ni", "Ni", "Ni", "Ni", "Ni", "Ni", "Ni", "B", "B", "B", "B", "B", "B", "B", "B", "B", "B"], "cartesian_positions_angstrom": [[-1.641, -3.921, -13.79], [2.09, -8.212, -13.805], [-3.387, -1.867, -13.716], [-2.156, -10.389, -13.763], [0.161, -6.12, -13.706], [-1.508, -0.08, -13.592], [0.318, -2.217, -13.565], [-2.292, -6.41, -13.559], [-0.314, -8.626, -13.584], [-4.121, -4.394, -13.495], [-2.219, -8.477, -12.814], [-1.608, -2.078, -12.762], [0.112, -4.153, -12.747], [-0.324, -10.644, -12.731], [-4.186, -6.328, -12.695], [-1.254, -5.306, -12.247], [2.752, -9.672, -12.26], [0.799, -7.577, -12.241], [-4.631, -1.127, -12.218], [-0.355, -0.999, -11.511], [-1.055, -7.3, -11.549], [0.917, -9.594, -11.427], [-1.338, -3.478, -11.333], [-3.497, -7.817, -11.337], [0.538, -5.393, -11.186], [-4.847, -2.954, -11.241], [-1.567, -9.777, -11.162], [-2.856, -1.441, -11.169], [-3.077, -5.386, -11.187], [-3.095, -3.5, -9.876], [-4.741, -1.008, -9.855], [-1.364, -5.9, -9.824], [-0.023, -8.485, -9.737], [-3.256, -9.28, -9.714], [-1.53, -0.579, -9.654], [1.576, -6.6, -9.672], [0.055, -3.748, -9.652], [-3.06, -3.545, -7.945], [-4.634, -0.916, -7.933], [-1.487, -6.193, -7.919], [-0.027, -8.877, -7.864], [-3.088, -8.904, -7.858], [-1.558, -0.889, -7.824], [0.027, -3.567, -7.825], [1.594, -6.237, -7.832], [-3.096, -1.792, -7.268], [-1.545, -9.794, -7.267], [-0.002, -1.778, -7.24], [-4.566, -4.454, -7.244], [-1.536, -4.436, -7.245], [-3.022, -7.118, -7.261], [1.515, -9.76, -7.207], [0.024, -7.101, -7.225], [1.53, -9.765, -5.331], [0.005, -7.103, -5.34], [-1.543, -4.442, -5.354], [-1.54, -9.785, -5.362], [-3.05, -7.114, -5.359], [-4.601, -4.447, -5.352], [-0.004, -1.781, -5.352], [-3.088, -1.787, -5.364], [-3.07, -8.886, -4.723], [1.553, -6.222, -4.725], [0.003, -3.557, -4.726], [-0.008, -8.882, -4.718], [-1.531, -6.216, -4.717], [-3.076, -3.553, -4.718], [-4.617, -0.896, -4.722], [-1.547, -0.893, -4.724], [-3.076, -8.879, -2.836], [1.538, -6.215, -2.836], [0.0, -3.552, -2.836], [0.0, -8.879, -2.836], [-1.538, -6.215, -2.836], [-3.076, -3.552, -2.836], [-4.614, -0.888, -2.836], [-1.538, -0.888, -2.836], [-1.538, -7.991, -2.205], [-3.076, -5.327, -2.205], [-4.614, -2.664, -2.205], [1.538, -7.991, -2.205], [0.0, -5.327, -2.205], [-1.538, -2.664, -2.205], [-3.076, 0.0, -2.205], [0.0, 0.0, -2.205], [-1.538, -7.991, -0.312], [-3.076, -5.327, -0.312], [-4.614, -2.664, -0.312], [1.538, -7.991, -0.312], [0.0, -5.327, -0.312], [-1.538, -2.664, -0.312], [-3.076, 0.0, -0.312], [0.0, 0.0, -0.312], [-3.076, -8.879, 0.312], [1.538, -6.215, 0.312], [0.0, -3.552, 0.312], [0.0, -8.879, 0.312], [-1.538, -6.215, 0.312], [-3.076, -3.552, 0.312], [-4.614, -0.888, 0.312], [-1.538, -0.888, 0.312], [-3.076, -8.879, 2.199], [1.538, -6.215, 2.199], [0.0, -3.552, 2.199], [0.0, -8.879, 2.199], [-1.538, -6.215, 2.199], [-3.076, -3.552, 2.199], [-4.614, -0.888, 2.199], [-1.538, -0.888, 2.199], [1.538, -9.767, 2.83], [0.0, -7.103, 2.83], [-1.538, -4.44, 2.83], [-1.538, -9.767, 2.83], [-3.076, -7.103, 2.83], [-4.614, -4.44, 2.83], [0.0, -1.776, 2.83], [-3.076, -1.776, 2.83], [1.54, -9.771, 4.723], [0.002, -7.108, 4.722], [-1.535, -4.444, 4.72], [-1.536, -9.77, 4.722], [-3.073, -7.106, 4.719], [-4.61, -4.442, 4.718], [0.003, -1.778, 4.722], [-3.072, -1.78, 4.721], [-3.074, -8.88, 5.354], [1.54, -6.217, 5.349], [0.004, -3.554, 5.35], [0.002, -8.883, 5.358], [-1.535, -6.219, 5.355], [-3.071, -3.555, 5.354], [-4.609, -0.889, 5.356], [-1.535, -0.891, 5.357], [0.007, -3.556, 7.229], [1.541, -6.217, 7.228], [-3.067, -3.555, 7.238], [-4.604, -0.888, 7.243], [-3.072, -8.878, 7.239], [-1.533, -6.221, 7.242], [-1.531, -0.893, 7.241], [0.004, -8.884, 7.248], [-4.61, -2.668, 7.869], [0.004, 0.001, 7.875], [-3.075, -5.334, 7.869], [1.539, -7.986, 7.876], [-1.523, -2.668, 7.884], [0.007, -5.328, 7.876], [-1.534, -7.995, 7.884], [-3.062, -0.003, 7.894], [-4.613, -2.665, 9.76], [3.079, -10.645, 9.765], [-3.08, -5.332, 9.766], [0.007, -5.327, 9.76], [-1.516, -2.672, 9.771], [1.539, -7.976, 9.765], [-1.532, -7.995, 9.795], [-3.054, -0.005, 9.799], [-4.61, -0.884, 10.401], [-3.066, -3.548, 10.391], [-3.089, -8.868, 10.421], [1.525, -6.208, 10.447], [0.006, -3.565, 10.461], [-1.536, -6.206, 10.427], [-1.515, -0.902, 10.471], [0.016, -8.871, 10.47], [0.39, -7.265, 12.497], [2.258, -9.386, 12.546], [-1.483, -5.151, 12.542], [-5.139, -0.875, 12.601], [-2.093, -7.697, 12.655], [-3.321, -3.015, 12.593], [-3.978, -5.6, 12.679], [-0.233, -9.769, 12.701], [0.325, -3.45, 12.742], [-1.492, -1.259, 12.755], [0.367, -5.355, 13.292], [-2.092, -9.618, 13.313], [-1.492, -3.199, 13.3], [-3.928, -7.493, 13.297], [-3.338, -1.074, 13.323], [-0.915, -6.55, 13.895], [0.929, -8.653, 13.92], [-2.768, -4.413, 13.922], [-0.3, -0.12, 13.962], [-4.614, -2.274, 13.962], [-2.805, -6.381, 14.786], [-0.974, -8.506, 14.803], [-4.639, -4.264, 14.797], [-0.341, -2.117, 14.822], [-2.2, 0.026, 14.827], [-0.939, -4.624, 14.935], [0.896, -6.762, 14.95], [-2.777, -2.489, 14.967], [-4.629, -0.36, 14.993], [-3.414, -8.879, 14.981], [-2.833, -4.5, 15.769], [-4.678, -2.374, 15.782], [-1.003, -6.624, 15.754], [-0.389, -0.231, 15.781], [0.834, -8.751, 15.767], [-4.088, -5.657, 16.314], [0.229, -3.532, 16.323], [-2.254, -7.78, 16.316], [-1.623, -1.392, 16.333], [-0.405, -9.909, 16.332], [-1.678, -3.407, 17.105], [-3.526, -1.277, 17.122], [0.154, -5.528, 17.077], [-2.314, -9.782, 17.111], [1.988, -7.655, 17.104], [-0.452, -8.023, 17.332], [-2.284, -5.898, 17.326], [1.399, -10.157, 17.342], [-4.116, -3.78, 17.341], [0.186, -1.639, 17.332], [-4.202, -5.784, 18.135], [0.125, -3.662, 18.14], [-2.367, -7.905, 18.136], [-1.716, -1.529, 18.145], [-0.513, -10.037, 18.14], [0.707, -6.927, 18.678], [-1.11, -4.81, 18.68], [2.548, -9.063, 18.68], [-2.942, -2.685, 18.68], [-4.811, -0.534, 18.68], [-3.02, -4.704, 19.472], [-4.851, -2.56, 19.458], [-1.21, -6.803, 19.453], [-0.568, -0.428, 19.471], [0.627, -8.93, 19.475], [-1.803, -9.288, 19.698], [-3.647, -7.189, 19.705], [-2.994, -0.788, 19.686], [0.686, -5.049, 19.71], [-1.132, -2.936, 19.702], [0.567, -7.029, 20.499], [-1.199, -4.959, 20.511], [2.438, -9.184, 20.485], [-3.036, -2.815, 20.475], [-4.903, -0.671, 20.466], [-0.693, -8.186, 21.038], [-2.479, -6.097, 21.047], [1.238, -10.341, 21.018], [-4.288, -3.96, 21.018], [0.046, -1.853, 21.037]]}}, {"contact_face": "(001)", "contact_strains_percent": [0.5, -1.7], "area_angstrom2": 73.7, "formula": "C81B61Ni63Si81", "electron_barrier_eV": 1.82, "hole_barrier_eV": 1.32, "interface_energy_J_per_m2": 1.92, "rough_electron_barrier_at_the_opposite_face_eV": 1.81, "k_mesh": [4, 4, 1], "largest_force_eV_per_angstrom": 0.099, "relaxation_settled": true, "thickest_mixed_layer_angstrom": 0.0, "contact_atoms": 124, "contact_atoms_over_3.6_angstrom_from_the_semiconductors": 82, "structure_from_the_learned_potential": {"lattice_angstrom": [[-1.538, 7.991, 0.0], [-9.227, 0.0, 0.0], [4.385, -1.106, 36.462]], "species": ["B", "Ni", "B", "B", "Ni", "B", "Ni", "B", "B", "Ni", "B", "Ni", "Ni", "Ni", "Ni", "Ni", "Ni", "Ni", "Ni", "B", "Ni", "B", "B", "B", "B", "B", "Ni", "B", "Ni", "Ni", "Ni", "Ni", "Ni", "Ni", "Ni", "B", "B", "B", "B", "B", "B", "C", "C", "C", "C", "C", "C", "C", "C", "C", "Si", "Si", "Si", "Si", "Si", "Si", "Si", "Si", "Si", "C", "C", "C", "C", "C", "C", "C", "C", "C", "Si", "Si", "Si", "Si", "Si", "Si", "Si", "Si", "Si", "C", "C", "C", "C", "C", "C", "C", "C", "C", "Si", "Si", "Si", "Si", "Si", "Si", "Si", "Si", "Si", "C", "C", "C", "C", "C", "C", "C", "C", "C", "Si", "Si", "Si", "Si", "Si", "Si", "Si", "Si", "Si", "C", "C", "C", "C", "C", "C", "C", "C", "C", "Si", "Si", "Si", "Si", "Si", "Si", "Si", "Si", "Si", "C", "C", "C", "C", "C", "C", "C", "C", "C", "Si", "Si", "Si", "Si", "Si", "Si", "Si", "Si", "Si", "C", "C", "C", "C", "C", "C", "C", "C", "C", "Si", "Si", "Si", "Si", "Si", "Si", "Si", "Si", "Si", "C", "C", "C", "C", "C", "C", "C", "C", "C", "Si", "Si", "Si", "Si", "Si", "Si", "Si", "Si", "Si", "C", "C", "C", "C", "C", "C", "C", "C", "C", "Si", "Si", "Si", "Si", "Si", "Si", "Si", "Si", "Si", "B", "B", "B", "B", "B", "B", "Ni", "Ni", "Ni", "Ni", "Ni", "Ni", "Ni", "B", "B", "B", "Ni", "B", "B", "Ni", "Ni", "B", "B", "Ni", "Ni", "Ni", "Ni", "B", "Ni", "B", "B", "Ni", "B", "Ni", "B", "Ni", "Ni", "Ni", "Ni", "B", "B", "B", "B", "B", "B", "B", "B", "B", "Ni", "Ni", "Ni", "Ni", "Ni", "Ni", "Ni", "B", "B", "B", "B", "B", "B", "B", "Ni", "Ni", "Ni", "Ni", "Ni", "Ni", "Ni", "B", "B", "B", "B", "B", "B", "B", "Ni", "Ni", "Ni", "Ni", "Ni", "Ni", "Ni"], "cartesian_positions_angstrom": [[-8.494, 7.096, -15.042], [-3.335, 3.806, -15.06], [-6.748, 4.815, -15.041], [-4.977, 2.504, -15.04], [-5.3, 0.405, -15.053], [-1.246, 3.653, -15.035], [-5.095, 6.106, -15.052], [-2.99, 5.923, -15.034], [-8.71, 1.4, -15.031], [-1.582, 1.514, -15.045], [-3.204, 0.21, -15.03], [-7.081, 2.716, -15.03], [-10.6, 7.258, -15.014], [-8.849, 5.001, -15.008], [-7.401, 0.618, -13.66], [-9.165, 2.881, -13.612], [-5.424, 3.997, -13.609], [-7.199, 6.308, -13.577], [-3.656, 1.706, -13.543], [-3.755, 5.3, -13.544], [-1.679, 5.156, -13.531], [-2.005, 3.009, -13.53], [-5.497, 7.604, -13.516], [-0.212, 0.759, -13.509], [-7.524, 4.242, -13.502], [-5.77, 1.951, -13.497], [-3.412, 7.382, -13.486], [-9.251, 6.523, -13.476], [-5.305, 0.439, -12.314], [-5.093, 6.056, -12.308], [-3.316, 3.812, -12.294], [-1.513, 1.46, -12.278], [-10.545, 7.311, -12.192], [-7.047, 2.853, -12.188], [-8.857, 5.025, -12.167], [-8.438, 7.33, -11.973], [-4.944, 2.529, -11.973], [-1.191, 3.415, -11.966], [-3.142, 0.131, -11.96], [-2.93, 5.815, -11.955], [-6.703, 4.885, -11.942], [-1.495, 2.733, -10.486], [-7.745, 7.909, -10.482], [-6.169, 5.299, -10.458], [-4.618, 2.666, -10.43], [-3.076, 5.373, -10.417], [-3.102, 0.028, -10.388], [-7.654, 2.656, -10.33], [-1.558, 7.982, -10.326], [-9.212, 5.306, -10.23], [-9.185, 1.776, -9.834], [-6.191, 7.08, -9.808], [-3.064, 1.814, -9.807], [-6.182, 1.741, -9.796], [-4.627, 4.445, -9.795], [-1.529, 4.482, -9.739], [-3.081, 7.147, -9.736], [-9.284, 7.075, -9.731], [-7.708, 4.396, -9.719], [-3.066, 1.792, -7.91], [-6.162, 7.09, -7.909], [-4.617, 4.437, -7.904], [-9.229, 1.783, -7.897], [-6.137, 1.745, -7.89], [-1.554, 4.442, -7.855], [-3.095, 7.107, -7.853], [-9.226, 7.106, -7.841], [-7.674, 4.434, -7.833], [-4.603, 0.877, -7.269], [-1.532, 0.9, -7.255], [-7.693, 0.891, -7.248], [-6.145, 3.53, -7.252], [-4.625, 6.21, -7.253], [-9.229, 3.548, -7.244], [-3.082, 3.554, -7.248], [-7.691, 6.21, -7.234], [-1.547, 6.222, -7.23], [-1.542, 6.217, -5.339], [-1.538, 0.893, -5.354], [-3.081, 3.551, -5.352], [-7.687, 6.217, -5.34], [-7.69, 0.893, -5.348], [-9.23, 3.553, -5.346], [-4.619, 6.21, -5.354], [-4.606, 0.882, -5.363], [-6.145, 3.543, -5.352], [-9.227, 7.106, -4.725], [-9.227, 1.778, -4.725], [-1.54, 4.439, -4.725], [-6.151, 7.102, -4.725], [-6.147, 1.771, -4.73], [-7.687, 4.436, -4.729], [-3.081, 7.106, -4.728], [-3.076, 1.775, -4.728], [-4.616, 4.436, -4.725], [-9.227, 7.103, -2.836], [-9.227, 1.776, -2.836], [-1.538, 4.44, -2.836], [-6.152, 7.103, -2.836], [-6.152, 1.776, -2.836], [-7.69, 4.44, -2.836], [-3.076, 7.103, -2.836], [-3.076, 1.776, -2.836], [-4.614, 4.44, -2.836], [-6.152, 0.0, -2.205], [-7.69, 2.664, -2.205], [-9.227, 5.327, -2.205], [-3.076, 0.0, -2.205], [-4.614, 2.664, -2.205], [-6.152, 5.327, -2.205], [0.0, 0.0, -2.205], [-1.538, 2.664, -2.205], [-3.076, 5.327, -2.205], [-6.152, 0.0, -0.312], [-7.69, 2.664, -0.312], [-9.227, 5.327, -0.312], [-3.076, 0.0, -0.312], [-4.614, 2.664, -0.312], [-6.152, 5.327, -0.312], [0.0, 0.0, -0.312], [-1.538, 2.664, -0.312], [-3.076, 5.327, -0.312], [-9.227, 7.103, 0.312], [-9.227, 1.776, 0.312], [-1.538, 4.44, 0.312], [-6.152, 7.103, 0.312], [-6.152, 1.776, 0.312], [-7.69, 4.44, 0.312], [-3.076, 7.103, 0.312], [-3.076, 1.776, 0.312], [-4.614, 4.44, 0.312], [-9.227, 7.103, 2.199], [-9.227, 1.776, 2.199], [-1.538, 4.44, 2.199], [-6.152, 7.103, 2.199], [-6.152, 1.776, 2.199], [-7.69, 4.44, 2.199], [-3.076, 7.103, 2.199], [-3.076, 1.776, 2.199], [-4.614, 4.44, 2.199], [-1.538, 6.215, 2.83], [-1.538, 0.888, 2.83], [-3.076, 3.552, 2.83], [-7.69, 6.215, 2.83], [-7.69, 0.888, 2.83], [-9.227, 3.552, 2.83], [-4.614, 6.215, 2.83], [-4.614, 0.888, 2.83], [-6.152, 3.552, 2.83], [-1.536, 6.221, 4.725], [-1.534, 0.89, 4.722], [-3.074, 3.551, 4.722], [-7.688, 6.215, 4.73], [-7.687, 0.887, 4.725], [-9.225, 3.553, 4.721], [-4.616, 6.218, 4.726], [-4.616, 0.889, 4.728], [-6.152, 3.55, 4.728], [-9.224, 7.106, 5.359], [-9.222, 1.777, 5.347], [-1.536, 4.444, 5.34], [-6.154, 7.106, 5.361], [-6.154, 1.775, 5.361], [-7.69, 4.438, 5.356], [-3.078, 7.107, 5.349], [-3.074, 1.773, 5.346], [-4.613, 4.44, 5.346], [-1.533, 4.446, 7.218], [-4.611, 4.438, 7.227], [-9.219, 1.779, 7.229], [-3.07, 1.77, 7.229], [-3.08, 7.108, 7.235], [-7.693, 4.439, 7.245], [-9.222, 7.111, 7.252], [-6.156, 1.776, 7.257], [-6.158, 7.108, 7.258], [-1.529, 2.67, 7.841], [-3.069, 5.328, 7.852], [-4.606, 2.66, 7.86], [-6.151, 5.322, 7.865], [-10.769, 7.997, 7.868], [-9.232, 5.333, 7.876], [-4.615, 7.989, 7.887], [-7.695, 2.668, 7.896], [-6.153, 0.008, 7.914], [-1.525, 2.672, 9.71], [-3.067, 5.322, 9.735], [-4.588, 2.65, 9.739], [-1.558, 7.997, 9.75], [-6.147, 5.301, 9.751], [-9.245, 5.343, 9.773], [-4.622, 7.975, 9.805], [-7.706, 2.677, 9.816], [-6.157, 0.014, 9.856], [-4.589, 4.426, 10.368], [-3.038, 1.789, 10.39], [-1.564, 4.415, 10.409], [-9.272, 1.765, 10.418], [-3.085, 7.071, 10.424], [-6.147, 7.06, 10.439], [-9.276, 7.116, 10.434], [-7.708, 4.48, 10.434], [-6.131, 1.845, 10.454], [-0.584, 1.459, 12.433], [-9.591, 7.101, 12.438], [-2.328, 3.758, 12.445], [-7.791, 4.806, 12.446], [-5.994, 2.476, 12.458], [-4.129, 6.08, 12.5], [-6.4, 0.426, 12.612], [-6.182, 6.204, 12.627], [-4.414, 3.959, 12.625], [-8.167, 2.724, 12.641], [-2.63, 1.749, 12.645], [-9.965, 4.975, 12.653], [-2.55, 7.301, 12.672], [-6.628, 7.673, 13.874], [-6.865, 1.903, 13.927], [-10.378, 6.501, 13.928], [-8.288, 6.313, 13.93], [-1.386, 0.826, 13.938], [-8.609, 4.211, 13.937], [-8.526, 0.603, 13.952], [-6.52, 4.025, 13.963], [-3.137, 3.118, 13.979], [-4.909, 5.383, 13.986], [-4.783, 1.778, 14.026], [-2.812, 5.206, 14.054], [-1.018, 2.919, 14.068], [-4.577, 7.494, 14.082], [-4.345, 0.284, 15.436], [-2.7, 1.602, 15.449], [-9.597, 7.107, 15.453], [-7.842, 4.82, 15.455], [-6.233, 6.151, 15.45], [-6.091, 2.538, 15.463], [-6.437, 0.418, 15.459], [-0.589, 1.404, 15.471], [-2.464, 7.297, 15.474], [-4.467, 3.882, 15.48], [-9.936, 5.011, 15.48], [-8.171, 2.699, 15.479], [-2.354, 3.712, 15.493], [-4.118, 5.997, 15.494], [-3.145, 3.079, 16.963], [-4.914, 5.37, 16.964], [-6.662, 7.645, 16.943], [-8.63, 4.211, 16.952], [-6.876, 1.924, 16.956], [-10.387, 6.497, 16.952], [-1.385, 0.793, 16.953], [-4.776, 1.769, 16.946], [-6.533, 4.049, 16.95], [-8.284, 6.326, 16.945], [-1.036, 2.904, 16.957], [-8.505, 0.613, 16.954], [-2.8, 5.2, 16.969], [-4.563, 7.489, 16.952], [-2.36, 3.691, 18.451], [-4.122, 5.983, 18.452], [-4.337, 0.267, 18.445], [-7.846, 4.822, 18.445], [-6.088, 2.542, 18.445], [-9.604, 7.104, 18.445], [-0.602, 1.403, 18.447], [-9.948, 4.994, 18.445], [-2.484, 7.286, 18.447], [-2.706, 1.58, 18.449], [-6.22, 6.144, 18.446], [-4.465, 3.864, 18.448], [-6.434, 0.425, 18.444], [-8.191, 2.707, 18.446], [-3.15, 3.087, 19.943], [-4.907, 5.367, 19.943], [-6.657, 7.642, 19.94], [-8.629, 4.208, 19.935], [-6.874, 1.925, 19.932], [-10.383, 6.492, 19.936], [-1.382, 0.792, 19.939], [-4.777, 1.779, 19.946], [-6.525, 4.051, 19.946], [-8.278, 6.321, 19.944], [-1.039, 2.904, 19.942], [-8.501, 0.611, 19.94], [-2.799, 5.195, 19.938], [-4.556, 7.484, 19.944]]}, "structure_relaxed_in_r2scan": {"lattice_angstrom": [[-1.538, 7.991, 0.0], [-9.227, 0.0, 0.0], [4.346, -1.106, 36.463]], "species": ["B", "Ni", "B", "B", "Ni", "B", "Ni", "B", "B", "Ni", "B", "Ni", "Ni", "Ni", "Ni", "Ni", "Ni", "Ni", "Ni", "B", "Ni", "B", "B", "B", "B", "B", "Ni", "B", "Ni", "Ni", "Ni", "Ni", "Ni", "Ni", "Ni", "B", "B", "B", "B", "B", "B", "C", "C", "C", "C", "C", "C", "C", "C", "C", "Si", "Si", "Si", "Si", "Si", "Si", "Si", "Si", "Si", "C", "C", "C", "C", "C", "C", "C", "C", "C", "Si", "Si", "Si", "Si", "Si", "Si", "Si", "Si", "Si", "C", "C", "C", "C", "C", "C", "C", "C", "C", "Si", "Si", "Si", "Si", "Si", "Si", "Si", "Si", "Si", "C", "C", "C", "C", "C", "C", "C", "C", "C", "Si", "Si", "Si", "Si", "Si", "Si", "Si", "Si", "Si", "C", "C", "C", "C", "C", "C", "C", "C", "C", "Si", "Si", "Si", "Si", "Si", "Si", "Si", "Si", "Si", "C", "C", "C", "C", "C", "C", "C", "C", "C", "Si", "Si", "Si", "Si", "Si", "Si", "Si", "Si", "Si", "C", "C", "C", "C", "C", "C", "C", "C", "C", "Si", "Si", "Si", "Si", "Si", "Si", "Si", "Si", "Si", "C", "C", "C", "C", "C", "C", "C", "C", "C", "Si", "Si", "Si", "Si", "Si", "Si", "Si", "Si", "Si", "C", "C", "C", "C", "C", "C", "C", "C", "C", "Si", "Si", "Si", "Si", "Si", "Si", "Si", "Si", "Si", "B", "B", "B", "B", "B", "B", "Ni", "Ni", "Ni", "Ni", "Ni", "Ni", "Ni", "B", "B", "B", "Ni", "B", "B", "Ni", "Ni", "B", "B", "Ni", "Ni", "Ni", "Ni", "B", "Ni", "B", "B", "Ni", "B", "Ni", "B", "Ni", "Ni", "Ni", "Ni", "B", "B", "B", "B", "B", "B", "B", "B", "B", "Ni", "Ni", "Ni", "Ni", "Ni", "Ni", "Ni", "B", "B", "B", "B", "B", "B", "B", "Ni", "Ni", "Ni", "Ni", "Ni", "Ni", "Ni", "B", "B", "B", "B", "B", "B", "B", "Ni", "Ni", "Ni", "Ni", "Ni", "Ni", "Ni"], "cartesian_positions_angstrom": [[-8.473, 7.101, -15.028], [-3.307, 3.802, -15.061], [-6.727, 4.826, -15.05], [-4.946, 2.5, -15.044], [-5.283, 0.394, -15.05], [-1.214, 3.654, -15.045], [-5.08, 6.099, -15.051], [-2.964, 5.923, -15.052], [-8.674, 1.396, -15.053], [-1.553, 1.508, -15.051], [-3.176, 0.205, -15.043], [-7.054, 2.717, -15.031], [-10.571, 7.256, -15.012], [-8.826, 5.004, -15.007], [-7.394, 0.631, -13.646], [-9.15, 2.865, -13.632], [-5.424, 3.992, -13.629], [-7.208, 6.286, -13.557], [-3.63, 1.677, -13.586], [-3.739, 5.296, -13.541], [-1.681, 5.174, -13.567], [-1.964, 2.986, -13.535], [-5.478, 7.593, -13.507], [-0.201, 0.757, -13.536], [-7.511, 4.247, -13.508], [-5.743, 1.956, -13.488], [-3.408, 7.373, -13.546], [-9.222, 6.533, -13.436], [-5.298, 0.433, -12.356], [-5.094, 6.033, -12.353], [-3.3, 3.768, -12.37], [-1.482, 1.42, -12.265], [-10.569, 7.322, -12.197], [-7.072, 2.845, -12.226], [-8.899, 4.94, -12.194], [-8.445, 7.426, -11.96], [-4.932, 2.531, -11.973], [-1.189, 3.407, -11.961], [-3.158, 0.095, -11.953], [-2.974, 5.78, -11.954], [-6.673, 4.855, -11.943], [-1.505, 2.733, -10.478], [-7.756, 7.92, -10.494], [-6.175, 5.301, -10.462], [-4.63, 2.664, -10.414], [-3.082, 5.389, -10.398], [-3.112, 0.037, -10.372], [-7.657, 2.664, -10.336], [-1.575, 7.992, -10.332], [-9.221, 5.302, -10.258], [-9.187, 1.787, -9.808], [-6.203, 7.08, -9.805], [-3.073, 1.82, -9.792], [-6.187, 1.744, -9.787], [-4.632, 4.446, -9.788], [-1.535, 4.487, -9.728], [-3.099, 7.152, -9.722], [-9.286, 7.075, -9.738], [-7.708, 4.404, -9.72], [-3.071, 1.796, -7.9], [-6.171, 7.093, -7.906], [-4.623, 4.442, -7.898], [-9.234, 1.786, -7.891], [-6.146, 1.749, -7.885], [-1.56, 4.444, -7.851], [-3.099, 7.114, -7.847], [-9.237, 7.108, -7.85], [-7.683, 4.44, -7.838], [-4.609, 0.881, -7.263], [-1.54, 0.904, -7.244], [-7.698, 0.893, -7.242], [-6.151, 3.537, -7.248], [-4.632, 6.215, -7.247], [-9.233, 3.553, -7.238], [-3.09, 3.557, -7.239], [-7.699, 6.215, -7.232], [-1.553, 6.224, -7.227], [-1.543, 6.217, -5.34], [-1.541, 0.893, -5.35], [-3.084, 3.552, -5.348], [-7.691, 6.219, -5.342], [-7.693, 0.892, -5.347], [-9.232, 3.552, -5.345], [-4.623, 6.212, -5.352], [-4.609, 0.883, -5.362], [-6.149, 3.545, -5.352], [-9.23, 7.106, -4.722], [-9.23, 1.778, -4.721], [-1.542, 4.44, -4.722], [-6.154, 7.104, -4.723], [-6.15, 1.772, -4.727], [-7.69, 4.439, -4.726], [-3.082, 7.105, -4.725], [-3.078, 1.776, -4.725], [-4.618, 4.437, -4.723], [-9.227, 7.103, -2.836], [-9.227, 1.776, -2.836], [-1.538, 4.44, -2.836], [-6.152, 7.103, -2.836], [-6.152, 1.776, -2.836], [-7.69, 4.44, -2.836], [-3.076, 7.103, -2.836], [-3.076, 1.776, -2.836], [-4.614, 4.44, -2.836], [-6.152, 0.0, -2.205], [-7.69, 2.664, -2.205], [-9.227, 5.327, -2.205], [-3.076, 0.0, -2.205], [-4.614, 2.664, -2.205], [-6.152, 5.327, -2.205], [0.0, 0.0, -2.205], [-1.538, 2.664, -2.205], [-3.076, 5.327, -2.205], [-6.152, 0.0, -0.312], [-7.69, 2.664, -0.312], [-9.227, 5.327, -0.312], [-3.076, 0.0, -0.312], [-4.614, 2.664, -0.312], [-6.152, 5.327, -0.312], [0.0, 0.0, -0.312], [-1.538, 2.664, -0.312], [-3.076, 5.327, -0.312], [-9.227, 7.103, 0.312], [-9.227, 1.776, 0.312], [-1.538, 4.44, 0.312], [-6.152, 7.103, 0.312], [-6.152, 1.776, 0.312], [-7.69, 4.44, 0.312], [-3.076, 7.103, 0.312], [-3.076, 1.776, 0.312], [-4.614, 4.44, 0.312], [-9.227, 7.103, 2.199], [-9.227, 1.776, 2.199], [-1.538, 4.44, 2.199], [-6.152, 7.103, 2.199], [-6.152, 1.776, 2.199], [-7.69, 4.44, 2.199], [-3.076, 7.103, 2.199], [-3.076, 1.776, 2.199], [-4.614, 4.44, 2.199], [-1.538, 6.215, 2.83], [-1.538, 0.888, 2.83], [-3.076, 3.552, 2.83], [-7.69, 6.215, 2.83], [-7.69, 0.888, 2.83], [-9.227, 3.552, 2.83], [-4.614, 6.215, 2.83], [-4.614, 0.888, 2.83], [-6.152, 3.552, 2.83], [-1.538, 6.223, 4.726], [-1.536, 0.891, 4.722], [-3.075, 3.552, 4.722], [-7.69, 6.216, 4.731], [-7.687, 0.889, 4.725], [-9.227, 3.554, 4.721], [-4.618, 6.219, 4.728], [-4.617, 0.89, 4.729], [-6.154, 3.552, 4.728], [-9.225, 7.108, 5.356], [-9.223, 1.779, 5.345], [-1.536, 4.446, 5.338], [-6.155, 7.108, 5.358], [-6.155, 1.778, 5.358], [-7.692, 4.439, 5.354], [-3.08, 7.11, 5.348], [-3.074, 1.774, 5.344], [-4.613, 4.44, 5.343], [-1.536, 4.449, 7.216], [-4.612, 4.442, 7.226], [-9.223, 1.781, 7.231], [-3.071, 1.772, 7.229], [-3.084, 7.111, 7.238], [-7.695, 4.443, 7.248], [-9.227, 7.114, 7.254], [-6.157, 1.783, 7.259], [-6.16, 7.11, 7.26], [-1.532, 2.675, 7.839], [-3.07, 5.331, 7.849], [-4.602, 2.665, 7.855], [-6.15, 5.324, 7.864], [-10.775, 7.999, 7.869], [-9.237, 5.335, 7.873], [-4.619, 7.994, 7.887], [-7.7, 2.672, 7.894], [-6.156, 0.014, 7.904], [-1.53, 2.678, 9.707], [-3.068, 5.327, 9.727], [-4.585, 2.664, 9.738], [-1.568, 8.001, 9.755], [-6.148, 5.313, 9.755], [-9.252, 5.348, 9.771], [-4.626, 7.985, 9.816], [-7.712, 2.686, 9.82], [-6.165, 0.028, 9.851], [-4.588, 4.446, 10.379], [-3.041, 1.797, 10.384], [-1.572, 4.417, 10.409], [-9.286, 1.767, 10.421], [-3.095, 7.066, 10.428], [-6.159, 7.078, 10.436], [-9.284, 7.122, 10.434], [-7.708, 4.495, 10.433], [-6.126, 1.861, 10.446], [-0.597, 1.462, 12.427], [-9.578, 7.058, 12.44], [-2.332, 3.752, 12.424], [-7.817, 4.794, 12.44], [-6.013, 2.431, 12.45], [-4.125, 6.057, 12.462], [-6.365, 0.361, 12.595], [-6.211, 6.202, 12.62], [-4.408, 3.916, 12.617], [-8.184, 2.708, 12.662], [-2.638, 1.755, 12.638], [-9.984, 4.953, 12.692], [-2.55, 7.274, 12.679], [-6.615, 7.669, 13.889], [-6.852, 1.885, 13.914], [-10.376, 6.5, 13.927], [-8.288, 6.296, 13.954], [-1.375, 0.822, 13.919], [-8.598, 4.204, 13.936], [-8.518, 0.588, 13.947], [-6.514, 4.029, 13.963], [-3.121, 3.123, 13.984], [-4.896, 5.382, 13.958], [-4.769, 1.794, 14.023], [-2.826, 5.193, 14.055], [-1.03, 2.909, 14.084], [-4.576, 7.484, 14.057], [-4.334, 0.276, 15.438], [-2.704, 1.589, 15.446], [-9.597, 7.104, 15.458], [-7.836, 4.812, 15.462], [-6.228, 6.14, 15.44], [-6.082, 2.529, 15.46], [-6.433, 0.405, 15.446], [-0.588, 1.398, 15.463], [-2.47, 7.291, 15.47], [-4.47, 3.883, 15.483], [-9.939, 5.0, 15.472], [-8.166, 2.686, 15.466], [-2.354, 3.707, 15.5], [-4.122, 6.003, 15.481], [-3.138, 3.079, 16.964], [-4.908, 5.371, 16.962], [-6.654, 7.646, 16.943], [-8.623, 4.204, 16.954], [-6.871, 1.92, 16.953], [-10.377, 6.496, 16.953], [-1.372, 0.789, 16.952], [-4.764, 1.778, 16.942], [-6.519, 4.051, 16.947], [-8.269, 6.323, 16.945], [-1.022, 2.897, 16.953], [-8.492, 0.615, 16.952], [-2.792, 5.204, 16.967], [-4.544, 7.488, 16.952], [-2.357, 3.692, 18.45], [-4.122, 5.983, 18.452], [-4.334, 0.258, 18.441], [-7.844, 4.818, 18.441], [-6.084, 2.538, 18.441], [-9.602, 7.097, 18.442], [-0.598, 1.4, 18.446], [-9.952, 4.977, 18.435], [-2.49, 7.277, 18.438], [-2.711, 1.578, 18.441], [-6.221, 6.133, 18.438], [-4.47, 3.864, 18.441], [-6.437, 0.42, 18.432], [-8.195, 2.695, 18.439], [-3.144, 3.092, 19.936], [-4.901, 5.372, 19.944], [-6.652, 7.641, 19.929], [-8.629, 4.208, 19.927], [-6.873, 1.928, 19.926], [-10.383, 6.495, 19.93], [-1.372, 0.787, 19.936], [-4.764, 1.788, 19.937], [-6.515, 4.056, 19.938], [-8.272, 6.326, 19.927], [-1.03, 2.901, 19.937], [-8.49, 0.618, 19.933], [-2.791, 5.204, 19.927], [-4.537, 7.494, 19.936]]}}, {"contact_face": "(130)", "contact_strains_percent": [3.8, -6.6], "area_angstrom2": 32.8, "formula": "C36B24Ni29Si40", "electron_barrier_eV": 2.05, "hole_barrier_eV": 1.08, "interface_energy_J_per_m2": 1.4, "rough_electron_barrier_at_the_opposite_face_eV": 0.37, "k_mesh": [6, 6, 1], "largest_force_eV_per_angstrom": 0.103, "relaxation_settled": true, "thickest_mixed_layer_angstrom": 0.0, "contact_atoms": 53, "contact_atoms_over_3.6_angstrom_from_the_semiconductors": 34, "structure_from_the_learned_potential": {"lattice_angstrom": [[6.152, 0.0, 0.0], [-3.076, 5.327, 0.0], [-1.53, -0.42, 37.518]], "species": ["B", "B", "Ni", "Ni", "Ni", "Ni", "B", "B", "B", "B", "Ni", "Ni", "Ni", "Ni", "Si", "Si", "Si", "Si", "C", "C", "C", "C", "Si", "Si", "Si", "Si", "C", "C", "C", "C", "Si", "Si", "Si", "Si", "C", "C", "C", "C", "Si", "Si", "Si", "Si", "C", "C", "C", "C", "Si", "Si", "Si", "Si", "C", "C", "C", "C", "Si", "Si", "Si", "Si", "C", "C", "C", "C", "Si", "Si", "Si", "Si", "C", "C", "C", "C", "Si", "Si", "Si", "Si", "C", "C", "C", "C", "Si", "Si", "Si", "Si", "C", "C", "C", "C", "Si", "Si", "Si", "Si", "Ni", "Ni", "Ni", "B", "B", "Ni", "Ni", "B", "B", "Ni", "Ni", "Ni", "Ni", "B", "B", "B", "B", "Ni", "Ni", "Ni", "Ni", "B", "B", "B", "B", "Ni", "Ni", "Ni", "Ni", "B", "B", "B", "B", "Ni", "Ni", "Ni", "Ni", "B", "B"], "cartesian_positions_angstrom": [[1.536, 1.219, -15.802], [4.612, 1.219, -15.801], [1.536, 3.263, -15.574], [-1.54, 3.262, -15.573], [-0.002, 5.191, -15.281], [3.074, 5.191, -15.281], [3.074, 1.868, -15.122], [-0.002, 1.868, -15.122], [1.535, 4.5, -13.837], [-1.541, 4.498, -13.835], [4.61, 1.133, -13.622], [1.534, 1.132, -13.622], [-0.001, 3.227, -13.563], [3.072, 3.227, -13.563], [3.074, 5.276, -12.416], [-0.001, 5.276, -12.416], [-1.54, 2.698, -12.114], [1.536, 2.696, -12.114], [3.074, 5.321, -10.47], [-0.002, 5.321, -10.47], [-1.539, 2.663, -10.304], [1.537, 2.663, -10.304], [1.537, 4.46, -9.773], [-1.539, 4.46, -9.772], [-0.001, 1.749, -9.734], [3.075, 1.749, -9.734], [1.537, 4.449, -7.893], [-1.539, 4.449, -7.892], [-0.001, 1.762, -7.869], [3.075, 1.762, -7.869], [-0.001, 3.552, -7.247], [3.075, 3.552, -7.247], [4.613, 0.883, -7.223], [1.538, 0.883, -7.223], [0.0, 3.551, -5.36], [1.538, 0.887, -5.345], [3.076, 3.551, -5.36], [4.614, 0.886, -5.345], [1.538, 4.438, -4.721], [3.076, 1.776, -4.719], [-1.538, 4.438, -4.721], [0.0, 1.776, -4.719], [1.538, 4.44, -2.836], [3.076, 1.776, -2.836], [-1.538, 4.44, -2.836], [0.0, 1.776, -2.836], [0.0, 0.0, -2.205], [-1.538, 2.664, -2.205], [3.076, 0.0, -2.205], [1.538, 2.664, -2.205], [0.0, 0.0, -0.312], [-1.538, 2.664, -0.312], [3.076, 0.0, -0.312], [1.538, 2.664, -0.312], [1.538, 4.44, 0.312], [3.076, 1.776, 0.312], [-1.538, 4.44, 0.312], [0.0, 1.776, 0.312], [1.538, 4.44, 2.199], [3.076, 1.776, 2.199], [-1.538, 4.44, 2.199], [0.0, 1.776, 2.199], [0.0, 3.552, 2.83], [1.538, 0.888, 2.83], [3.076, 3.552, 2.83], [4.614, 0.888, 2.83], [0.001, 3.554, 4.728], [1.538, 0.889, 4.723], [3.076, 3.553, 4.728], [4.615, 0.889, 4.723], [1.538, 4.444, 5.353], [3.076, 1.774, 5.349], [-1.538, 4.444, 5.352], [0.0, 1.776, 5.35], [3.077, 1.77, 7.234], [0.001, 1.774, 7.239], [-1.538, 4.445, 7.243], [1.54, 4.446, 7.243], [1.544, 2.667, 7.857], [4.609, 2.667, 7.857], [3.077, 5.327, 7.885], [0.001, 5.327, 7.891], [1.55, 2.666, 9.74], [4.601, 2.666, 9.74], [3.073, 5.32, 9.768], [-0.001, 5.327, 9.803], [-0.0, 1.841, 10.345], [3.075, 1.782, 10.437], [-1.508, 4.405, 10.448], [1.508, 4.404, 10.451], [0.005, 0.139, 11.806], [3.081, 2.208, 12.67], [0.005, 2.27, 12.706], [1.562, 0.996, 12.873], [4.602, 0.996, 12.876], [-1.4, 4.26, 12.889], [1.411, 4.257, 12.889], [3.081, 3.683, 14.06], [0.005, 3.648, 14.182], [0.006, 0.343, 14.376], [3.083, 0.359, 14.409], [4.601, 2.294, 14.691], [1.563, 2.294, 14.692], [1.544, 4.33, 14.926], [-1.532, 4.33, 14.927], [3.082, 1.62, 16.029], [0.006, 1.61, 16.013], [0.007, 3.633, 16.306], [3.083, 3.648, 16.281], [4.622, 0.266, 16.536], [1.543, 0.266, 16.536], [1.545, 2.281, 16.788], [4.619, 2.28, 16.788], [0.006, 4.904, 17.938], [3.081, 4.906, 17.93], [0.007, 1.598, 18.163], [3.083, 1.595, 18.168], [1.547, 3.549, 18.428], [-1.534, 3.549, 18.428], [1.543, 0.237, 18.669], [4.621, 0.237, 18.669], [0.005, 2.862, 19.818], [3.081, 2.862, 19.82], [3.082, 4.873, 20.072], [0.006, 4.873, 20.074], [1.544, 1.512, 20.285], [4.622, 1.512, 20.285], [-1.532, 3.525, 20.576], [1.544, 3.525, 20.576]]}, "structure_relaxed_in_r2scan": {"lattice_angstrom": [[6.152, 0.0, 0.0], [-3.076, 5.327, 0.0], [-1.52, -0.36, 37.524]], "species": ["B", "B", "Ni", "Ni", "Ni", "Ni", "B", "B", "B", "B", "Ni", "Ni", "Ni", "Ni", "Si", "Si", "Si", "Si", "C", "C", "C", "C", "Si", "Si", "Si", "Si", "C", "C", "C", "C", "Si", "Si", "Si", "Si", "C", "C", "C", "C", "Si", "Si", "Si", "Si", "C", "C", "C", "C", "Si", "Si", "Si", "Si", "C", "C", "C", "C", "Si", "Si", "Si", "Si", "C", "C", "C", "C", "Si", "Si", "Si", "Si", "C", "C", "C", "C", "Si", "Si", "Si", "Si", "C", "C", "C", "C", "Si", "Si", "Si", "Si", "C", "C", "C", "C", "Si", "Si", "Si", "Si", "Ni", "Ni", "Ni", "B", "B", "Ni", "Ni", "B", "B", "Ni", "Ni", "Ni", "Ni", "B", "B", "B", "B", "Ni", "Ni", "Ni", "Ni", "B", "B", "B", "B", "Ni", "Ni", "Ni", "Ni", "B", "B", "B", "B", "Ni", "Ni", "Ni", "Ni", "B", "B"], "cartesian_positions_angstrom": [[1.532, 1.206, -15.806], [4.608, 1.206, -15.805], [1.537, 3.253, -15.579], [-1.54, 3.255, -15.58], [-0.005, 5.178, -15.287], [3.07, 5.178, -15.286], [3.073, 1.866, -15.134], [-0.005, 1.866, -15.135], [1.536, 4.523, -13.884], [-1.54, 4.529, -13.891], [4.614, 1.142, -13.629], [1.54, 1.146, -13.63], [-0.004, 3.256, -13.548], [3.08, 3.256, -13.548], [3.077, 5.3, -12.424], [-0.0, 5.298, -12.424], [-1.537, 2.696, -12.113], [1.538, 2.706, -12.118], [3.076, 5.327, -10.467], [-0.0, 5.327, -10.466], [-1.538, 2.666, -10.296], [1.538, 2.667, -10.299], [1.538, 4.465, -9.78], [-1.538, 4.464, -9.78], [0.001, 1.753, -9.738], [3.076, 1.753, -9.738], [1.537, 4.452, -7.888], [-1.538, 4.452, -7.888], [0.0, 1.762, -7.862], [3.075, 1.762, -7.862], [-0.0, 3.553, -7.251], [3.076, 3.553, -7.252], [4.614, 0.886, -7.225], [1.538, 0.886, -7.224], [0.0, 3.551, -5.357], [1.538, 0.885, -5.342], [3.076, 3.551, -5.358], [4.614, 0.886, -5.342], [1.538, 4.437, -4.719], [3.076, 1.775, -4.717], [-1.538, 4.437, -4.719], [0.0, 1.775, -4.717], [1.538, 4.44, -2.836], [3.076, 1.776, -2.836], [-1.538, 4.44, -2.836], [0.0, 1.776, -2.836], [0.0, 0.0, -2.205], [-1.538, 2.664, -2.205], [3.076, 0.0, -2.205], [1.538, 2.664, -2.205], [0.0, 0.0, -0.312], [-1.538, 2.664, -0.312], [3.076, 0.0, -0.312], [1.538, 2.664, -0.312], [1.538, 4.44, 0.312], [3.076, 1.776, 0.312], [-1.538, 4.44, 0.312], [0.0, 1.776, 0.312], [1.538, 4.44, 2.199], [3.076, 1.776, 2.199], [-1.538, 4.44, 2.199], [0.0, 1.776, 2.199], [0.0, 3.552, 2.83], [1.538, 0.888, 2.83], [3.076, 3.552, 2.83], [4.614, 0.888, 2.83], [0.0, 3.554, 4.72], [1.537, 0.889, 4.714], [3.076, 3.554, 4.719], [4.614, 0.889, 4.714], [1.539, 4.444, 5.356], [3.076, 1.774, 5.35], [-1.538, 4.444, 5.356], [0.0, 1.775, 5.352], [3.076, 1.772, 7.226], [0.0, 1.775, 7.23], [-1.538, 4.447, 7.238], [1.54, 4.447, 7.238], [1.543, 2.666, 7.862], [4.609, 2.667, 7.862], [3.077, 5.331, 7.886], [0.001, 5.33, 7.893], [1.55, 2.659, 9.736], [4.602, 2.659, 9.737], [3.077, 5.325, 9.767], [0.001, 5.324, 9.793], [0.0, 1.839, 10.362], [3.075, 1.772, 10.457], [-1.506, 4.401, 10.436], [1.509, 4.401, 10.437], [0.004, 0.101, 11.802], [3.081, 2.209, 12.663], [0.003, 2.24, 12.704], [1.579, 0.993, 12.808], [4.58, 0.989, 12.814], [-1.38, 4.259, 12.892], [1.392, 4.254, 12.893], [3.082, 3.656, 14.055], [0.006, 3.61, 14.182], [0.004, 0.307, 14.382], [3.085, 0.328, 14.444], [4.594, 2.278, 14.692], [1.566, 2.276, 14.692], [1.54, 4.307, 14.919], [-1.529, 4.312, 14.918], [3.078, 1.604, 16.039], [0.003, 1.609, 16.007], [-0.001, 3.627, 16.326], [3.078, 3.631, 16.3], [4.629, 0.242, 16.53], [1.533, 0.244, 16.528], [1.542, 2.268, 16.787], [4.615, 2.267, 16.787], [0.005, 4.914, 17.928], [3.082, 4.913, 17.929], [0.005, 1.616, 18.168], [3.08, 1.61, 18.183], [1.546, 3.556, 18.426], [-1.536, 3.556, 18.425], [1.543, 0.249, 18.662], [4.62, 0.249, 18.663], [0.009, 2.888, 19.815], [3.085, 2.885, 19.817], [3.083, 4.894, 20.078], [0.009, 4.898, 20.078], [1.54, 1.531, 20.266], [4.625, 1.532, 20.266], [-1.529, 3.555, 20.578], [1.546, 3.555, 20.578]]}}], "notes_on_the_results": {"notes": ["the search could add or remove atoms at the chemical potentials given, as if from a reservoir, and the interface energy includes what that gained; had the two crystals been their only source, with pure elements left over, the same cells would give 2.03 J/m², or less if those elements reacted in turn"]}, "run_times": ["structure search with the learned potential PET-MAD, 8 runs (129 to 286 atoms): 648 to 1,785 s each on 16 vCPUs (AMD EPYC).", "r²SCAN relaxation in our DFT code, 3 runs (129 to 286 atoms): 134 to 248 s each on 16 vCPUs (AMD EPYC).", "r²SCAN single point in our DFT code (245 atoms): 2,130 s on 16 vCPUs (AMD EPYC).", "r²SCAN single point in our DFT code, 2 runs (129 to 286 atoms): 172 to 435 s each on 16 vCPUs (AMD EPYC)."]}